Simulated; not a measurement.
{"material": "amorphous SiO₂/largely crystalline HfO₂ with an oxide layer of 75% Mg and 25% Ga", "family": "dipole layers between amorphous silica and largely crystalline hafnia", "design": {"dopant": "Ga", "codopant": "Mg", "share": 75}, "added_cations_1e14_per_cm2": {"Ga": 1.81, "Mg": 5.44}, "method": "Learned potentials made this structure. NEP89 quenched the two films, and PET-MAD relaxed them, and then, with every mass set to 25 u, melted the middle of the stack at 5000 K, held it at 3200 K for 4.5 ps, cooled it to 1400 K in 9 ps and then to 100 K, and relaxed it. r²SCAN at 500 eV (PAW, Γ point, dipole correction) then relaxed it for up to 12 steps, towards 0.12 eV/Å. Atoms tagged 0 stayed where the potentials put them, and those tagged 2 moved as one body. The undoped stacks' and crystalline oxides' values were calculated beforehand in the DFT code, with the same PAW files. A threshold shift is the vacuum step of a blank, which is the same stack with a layer of HfO₂, less this stack's.", "check_against_measurements": "This method missed its check: for six elements, differences between mean shifts were 0.32 V off, where 0.25 was allowed and predicting no change gives 0.44. That supports a large change's direction, and not its size. The other quantities are unchecked. No measured shift was compared for Ga.", "limits": "There is no silicon channel, gate metal or fixed charge, and the layer was put at the interface by hand. The potentials have no explicit long-range electrostatics. PET-MAD's energies favour large dipoles more than r²SCAN's do, so it probably exaggerates differences between layers. The slab's free faces can set its gap. The melt's height is fixed by an assumed volume for each oxide, which the added thickness mostly repeats.", "note": "This is one small glass. Its step scatters from glass to glass by 0.6 to 1.2 V, depending on the layer, so only the mean of many is a prediction. A state's shares are as the DFT code divides it among the atoms, and another division would give other shares.", "zero_of_the_shifts": "The blank only adds HfO₂ to HfO₂, which should shift nothing, yet its vacuum step lies 0.26 ± 0.05 V from that of the stack with no layer, for an unknown cause. So the zero of these shifts is unsure by about that much, and those from the blank were mostly more negative than the measured ones. This layer's mean shift is negative from the blank and positive from the stack with no layer, so the calculation doesn't show which way it moves a threshold.", "threshold_shift_of_all_cells_V": {"mean": -0.257, "standard_error": 0.077, "cells": 128, "mean_from_the_stack_with_no_layer": 0.007}, "r2SCAN": {"vacuum_step_hafnia_less_silica_eV": -3.026, "slab_gap_eV": 3.138, "highest_filled_state_shares": {"O": 0.95, "Si": 0.04, "Hf": 0.0, "Mg": 0.01, "Ga": 0.0}, "lowest_empty_state_shares": {"O": 0.4, "Si": 0.0, "Hf": 0.6, "Mg": 0.0, "Ga": 0.0}, "threshold_shift_V": 1.731, "largest_force_left_eV_per_angstrom": 0.077, "dopants": {"Ga": {"effective_coordination_number": 3.76, "oxygen_bond_angstrom": 1.842, "share_of_its_oxygens_on_Si": 0.62, "share_of_its_oxygens_on_Hf": 0.38}, "Mg": {"effective_coordination_number": 4.5, "oxygen_bond_angstrom": 2.056, "share_of_its_oxygens_on_Si": 0.58, "share_of_its_oxygens_on_Hf": 0.62}}, "Si_O_Si_bridges": 39, "oxygens_on_one_Si": 18, "O_O_bonds": 0}, "structure_from_the_learned_potentials": {"cell_angstrom": [10.5, 10.5, 28.0], "elements": "O O Si O O O O Si O O O Si O O O Si O Si Si O O O O O O O Si O Si Si O O O Si O O Si O Si O Si O O O O Si O O Si O Si O O O O Si O O Si O O Si Si O O Si Si O Si Si O O O O Hf O O O O O O O O O Hf Hf O Hf Hf O O Hf O Hf O O O Hf O Hf Hf O O O O O O Hf Hf O O O Hf Hf O O Hf O Hf O O Hf O O O Hf O O O O Hf Hf O Hf O O O Hf O O O O Hf Hf Mg O O Ga Mg Mg O O Mg O O O O O Mg Ga Mg", "tags": "10001001100001100100101100100110101011111001100111110011100001001111001122121112221222121112211211212121222122111212121122221221111222112111212111111111111111111", "positions_angstrom": [[6.474, 8.969, 9.966], [10.329, 9.98, 5.49], [3.38, 1.358, 6.193], [6.757, 5.049, 8.387], [0.666, 9.326, 10.037], [6.169, 8.656, 5.689], [4.841, 9.188, 7.872], [4.646, 9.591, 14.297], [8.002, 7.309, 16.705], [3.032, 5.545, 5.264], [8.821, 7.913, 5.566], [7.364, 7.682, 6.233], [7.902, 3.769, 6.418], [8.604, 7.285, 10.037], [3.349, 1.909, 10.513], [0.332, 0.782, 6.308], [10.494, 8.426, 7.598], [4.273, 2.022, 9.188], [10.331, 9.633, 8.687], [9.469, 2.91, 8.414], [9.432, 4.03, 10.852], [4.723, 3.605, 9.014], [5.48, 5.783, 10.681], [5.289, 0.756, 9.458], [10.488, 4.592, 6.71], [1.016, 7.548, 5.299], [10.359, 3.471, 9.676], [3.54, 8.05, 5.927], [9.413, 3.357, 6.853], [3.375, 8.439, 11.79], [8.123, 0.743, 14.291], [0.295, 0.471, 7.911], [0.878, 2.475, 10.434], [10.304, 8.426, 5.968], [2.729, 4.25, 11.515], [1.853, 0.997, 5.872], [0.568, 9.234, 11.653], [2.849, 6.901, 11.829], [2.223, 2.694, 11.344], [7.918, 5.502, 12.242], [8.042, 4.001, 11.642], [9.912, 2.078, 5.986], [6.963, 6.157, 5.929], [6.848, 3.584, 10.649], [0.794, 4.702, 9.167], [3.625, 4.202, 6.031], [1.872, 6.428, 7.43], [2.098, 9.365, 12.191], [7.826, 8.438, 9.261], [3.951, 9.002, 10.387], [5.889, 4.591, 9.717], [10.126, 10.363, 12.332], [3.558, 1.579, 7.8], [3.666, 2.724, 5.341], [1.969, 2.113, 12.834], [5.109, 9.631, 9.413], [5.926, 9.122, 15.173], [4.324, 0.111, 5.726], [2.386, 6.914, 5.946], [5.187, 4.408, 6.398], [7.48, 7.823, 7.832], [2.861, 5.454, 12.602], [4.714, 9.126, 6.27], [2.556, 3.998, 7.254], [10.391, 7.863, 12.285], [8.292, 2.374, 14.378], [7.98, 6.056, 15.588], [6.645, 6.03, 14.666], [6.7, 4.818, 6.775], [1.29, 4.928, 7.666], [1.647, 5.151, 13.666], [8.77, 9.759, 9.086], [6.283, 5.774, 22.671], [1.033, 8.528, 20.911], [2.568, 3.322, 17.258], [1.025, 5.8, 20.719], [2.869, 7.088, 18.352], [3.04, 1.648, 18.244], [7.017, 2.704, 15.373], [4.537, 8.53, 20.899], [4.535, 0.554, 20.714], [6.283, 0.524, 22.667], [9.795, 8.766, 15.108], [2.78, 5.775, 22.665], [9.786, 9.648, 21.208], [8.031, 1.811, 22.304], [2.691, 4.636, 19.019], [8.032, 7.06, 22.301], [1.188, 0.577, 18.595], [2.384, 2.607, 15.459], [9.684, 7.322, 18.728], [4.533, 1.812, 22.297], [4.532, 3.278, 20.908], [4.502, 0.234, 18.599], [6.334, 4.504, 18.998], [9.783, 8.212, 22.736], [0.813, 7.351, 16.846], [7.896, 0.588, 18.559], [6.281, 8.215, 22.723], [4.562, 5.889, 18.52], [4.533, 7.064, 22.292], [7.671, 8.129, 12.792], [6.281, 2.965, 22.732], [5.898, 1.399, 17.512], [1.029, 3.275, 20.908], [9.78, 5.77, 22.671], [8.039, 8.524, 20.91], [9.726, 8.73, 17.089], [9.778, 4.394, 21.201], [9.779, 2.963, 22.728], [5.122, 6.613, 16.739], [1.062, 9.854, 17.031], [7.972, 6.176, 18.654], [2.779, 4.396, 21.201], [9.76, 10.193, 18.924], [2.786, 8.214, 22.722], [2.664, 8.47, 16.666], [9.786, 0.522, 22.68], [9.759, 3.652, 17.092], [3.153, 9.703, 15.014], [2.78, 2.964, 22.728], [2.786, 9.647, 21.197], [8.038, 0.549, 20.723], [4.534, 5.8, 20.715], [1.044, 4.769, 16.866], [1.031, 1.811, 22.3], [2.787, 0.523, 22.665], [4.352, 5.49, 13.395], [4.433, 9.253, 17.35], [6.33, 9.956, 19.154], [6.385, 3.344, 17.235], [6.283, 4.396, 21.202], [8.029, 3.271, 20.908], [1.03, 7.062, 22.3], [8.266, 2.467, 17.913], [2.912, 6.999, 15.326], [8.03, 5.799, 20.719], [1.033, 6.12, 18.521], [9.766, 4.723, 18.899], [2.703, 9.825, 19.153], [1.028, 0.553, 20.719], [4.93, 0.686, 14.089], [6.289, 9.647, 21.197], [8.87, 9.48, 13.583], [6.207, 8.322, 17.015], [6.266, 7.127, 18.849], [0.597, 2.35, 17.804], [4.621, 6.222, 15.057], [6.095, 6.334, 12.488], [1.073, 3.298, 14.138], [8.161, 2.988, 12.906], [7.987, 9.962, 16.966], [3.014, 1.188, 14.248], [7.854, 4.872, 16.869], [9.459, 5.73, 15.098], [9.707, 2.858, 15.093], [4.49, 4.1, 17.105], [4.528, 8.6, 12.967], [0.915, 6.263, 15.137], [8.812, 7.053, 11.784], [6.476, 0.591, 15.465]]}, "structure_after_r2SCAN": {"cell_angstrom": [10.5, 10.5, 28.0], "elements": "O O Si O O O O Si O O O Si O O O Si O Si Si O O O O O O O Si O Si Si O O O Si O O Si O Si O Si O O O O Si O O Si O Si O O O O Si O O Si O O Si Si O O Si Si O Si Si O O O O Hf O O O O O O O O O Hf Hf O Hf Hf O O Hf O Hf O O O Hf O Hf Hf O O O O O O Hf Hf O O O Hf Hf O O Hf O Hf O O Hf O O O Hf O O O O Hf Hf O Hf O O O Hf O O O O Hf Hf Mg O O Ga Mg Mg O O Mg O O O O O Mg Ga Mg", "tags": "10001001100001100100101100100110101011111001100111110011100001001111001122121112221222121112211211212121222122111212121122221221111222112111212111111111111111111", "positions_angstrom": [[6.459, 8.968, 9.962], [10.329, 9.98, 5.49], [3.38, 1.358, 6.193], [6.757, 5.049, 8.387], [0.657, 9.29, 10.028], [6.169, 8.656, 5.689], [4.841, 9.188, 7.872], [4.45, 9.655, 14.174], [7.737, 7.398, 16.542], [3.032, 5.545, 5.264], [8.821, 7.913, 5.566], [7.364, 7.682, 6.233], [7.902, 3.769, 6.418], [8.607, 7.296, 10.026], [3.342, 1.922, 10.5], [0.332, 0.782, 6.308], [10.494, 8.426, 7.598], [4.276, 2.027, 9.177], [10.331, 9.633, 8.687], [9.469, 2.91, 8.414], [9.443, 4.058, 10.854], [4.723, 3.605, 9.014], [5.413, 5.79, 10.639], [5.297, 0.769, 9.464], [10.488, 4.592, 6.71], [1.016, 7.548, 5.299], [10.341, 3.496, 9.649], [3.54, 8.05, 5.927], [9.413, 3.357, 6.853], [3.26, 8.462, 11.7], [7.951, 0.773, 14.178], [0.295, 0.471, 7.911], [0.844, 2.433, 10.318], [10.304, 8.426, 5.968], [2.602, 4.277, 11.385], [1.853, 0.997, 5.872], [0.495, 9.27, 11.632], [2.686, 6.94, 11.672], [2.158, 2.705, 11.24], [7.842, 5.504, 12.205], [8.01, 4.026, 11.566], [9.912, 2.078, 5.986], [6.963, 6.157, 5.929], [6.827, 3.599, 10.584], [0.779, 4.729, 9.168], [3.625, 4.202, 6.031], [1.872, 6.428, 7.43], [2.022, 9.407, 12.171], [7.818, 8.446, 9.252], [3.91, 9.052, 10.354], [5.861, 4.608, 9.683], [10.036, 10.426, 12.233], [3.558, 1.579, 7.8], [3.666, 2.724, 5.341], [1.831, 2.168, 12.726], [5.106, 9.647, 9.398], [5.709, 9.208, 15.078], [4.324, 0.111, 5.726], [2.386, 6.914, 5.946], [5.187, 4.408, 6.398], [7.48, 7.823, 7.832], [2.672, 5.495, 12.448], [4.714, 9.126, 6.27], [2.556, 3.998, 7.254], [10.28, 7.938, 12.322], [8.12, 2.396, 14.262], [7.726, 6.16, 15.409], [6.383, 6.135, 14.506], [6.7, 4.818, 6.775], [1.29, 4.928, 7.666], [1.418, 5.22, 13.481], [8.768, 9.765, 9.096], [5.989, 5.891, 22.484], [0.739, 8.645, 20.724], [2.292, 3.415, 17.094], [0.731, 5.917, 20.532], [2.592, 7.167, 18.166], [2.76, 1.727, 18.054], [6.824, 2.761, 15.213], [4.243, 8.647, 20.712], [4.241, 0.672, 20.527], [5.989, 0.641, 22.48], [9.564, 8.855, 14.972], [2.486, 5.892, 22.478], [9.492, 9.765, 21.021], [7.737, 1.928, 22.117], [2.41, 4.73, 18.853], [7.738, 7.176, 22.114], [0.91, 0.675, 18.409], [2.148, 2.67, 15.321], [9.408, 7.418, 18.565], [4.239, 1.929, 22.111], [4.238, 3.395, 20.722], [4.219, 0.323, 18.408], [6.058, 4.59, 18.809], [9.489, 8.329, 22.549], [0.537, 7.438, 16.668], [7.613, 0.696, 18.379], [5.987, 8.332, 22.536], [4.288, 5.97, 18.325], [4.239, 7.182, 22.106], [7.533, 8.137, 12.69], [5.987, 3.082, 22.545], [5.626, 1.498, 17.34], [0.735, 3.392, 20.721], [9.486, 5.888, 22.484], [7.745, 8.642, 20.724], [9.46, 8.831, 16.931], [9.484, 4.511, 21.014], [9.485, 3.08, 22.542], [4.85, 6.7, 16.563], [0.787, 9.957, 16.853], [7.698, 6.266, 18.467], [2.485, 4.513, 21.014], [9.477, 10.293, 18.758], [2.492, 8.331, 22.535], [2.383, 8.558, 16.492], [9.492, 0.639, 22.493], [9.496, 3.739, 16.936], [2.954, 9.794, 14.887], [2.486, 3.081, 22.541], [2.492, 9.764, 21.01], [7.744, 0.666, 20.536], [4.24, 5.916, 20.529], [0.765, 4.859, 16.698], [0.737, 1.928, 22.113], [2.493, 0.64, 22.478], [4.126, 5.515, 13.276], [4.152, 9.319, 17.208], [6.047, 10.058, 18.973], [6.118, 3.436, 17.034], [5.989, 4.513, 21.016], [7.735, 3.388, 20.721], [0.736, 7.178, 22.113], [7.985, 2.577, 17.765], [2.639, 7.104, 15.146], [7.736, 5.916, 20.532], [0.751, 6.214, 18.328], [9.476, 4.825, 18.737], [2.415, 9.92, 18.978], [0.734, 0.67, 20.532], [4.739, 0.738, 13.921], [5.995, 9.764, 21.01], [8.707, 9.537, 13.405], [5.933, 8.4, 16.882], [5.99, 7.21, 18.686], [0.33, 2.458, 17.667], [4.351, 6.346, 14.873], [6.006, 6.366, 12.411], [0.868, 3.361, 13.962], [8.075, 2.97, 12.788], [7.728, 10.072, 16.8], [2.832, 1.254, 14.118], [7.595, 4.967, 16.678], [9.198, 5.843, 14.902], [9.512, 2.902, 14.994], [4.216, 4.187, 16.94], [4.372, 8.569, 12.925], [0.628, 6.417, 14.872], [8.743, 7.045, 11.768], [6.283, 0.644, 15.31]]}, "run_times": ["melt and quench of 2 cells with the learned potential PET-MAD, 64 runs (161 atoms): 2,047 to 5,762 s each on 4 vCPUs (AMD EPYC, Intel Xeon).", "r²SCAN relaxation, 128 runs (161 atoms): 95 to 1,109 s each on 16 vCPUs (AMD EPYC, Intel Xeon).", "HSE06 single point, 4 runs (161 atoms): 437 to 727 s each on 16 vCPUs (AMD EPYC, Intel Xeon)."]}